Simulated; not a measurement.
{"property": "formation energy and charge levels of a defect in a 2D semiconductor or insulator", "host": "monolayer MoS₂ (2H)", "formula": "MoS2", "defect": "an adatom of Fe", "symbol": "Fe_ad", "series": ["Adatoms on monolayer MoS₂, with what is put in changing", "Monolayers with Fe as an adatom, with the host changing"], "method": "Plane-wave PAW DFT in our DFT code, on a free-standing monolayer that repeats only in its plane, with no symmetry and no vibrations. r²SCAN+rVV10 made 119 rough relaxations in a cell of 48 sites at one k-point, from different sites, remade bonds, random moves and net spins, and from the lowest neutral shapes among 120 relaxations in the learned potential PET-MAD and in another. r²SCAN+rVV10 relaxed the lowest few at each charge in the main cell of 108 sites at Γ, and HSE06, which has no dispersion here, relaxed the lowest few of those, and each charge's shape at the next. r²SCAN+rVV10 also tried HSE06's lowest. rev-vdW-DF2 relaxed only r²SCAN+rVV10's lowest, or failing that HSE06's. Each of these three functionals has its own lattice, which is held. Forces were brought under 0.025 eV/Å. The charges from −2 to +2 were tried. The screened hybrid is a single point on HSE06's structure. It is r²SCAN with a share of exact exchange that follows the sheet's calculated screening, from 6% at short range to 100% at long range. Spin–orbit coupling is only in the values that name it, which are single points with any moment along the normal. Each listed charge's lowest state in the main cell was tested by our DFT code's search for lower electronic states. A charged cell is corrected to a lone defect by our own form of the dielectric-slab correction (after Komsa and others, Phys. Rev. X 4, 031044), with r²SCAN+rVV10's static polarisabilities and the far atoms' potentials. The large cell has 243 sites.", "lab_check_and_known_error": "This kind missed its lab check for levels, sites and ionisation energies, and passed it for the type of doping. The levels were measured by tunnelling in Mo and W dichalcogenides on substrates, while these sheets are free, and are themselves uncertain by 0.1 to 0.35 eV. With spin–orbit shifts added, HSE06's one-electron levels missed 21 measured depths by 0.30 eV on average (14% of the gap, against a mark of 10%), mostly by being shallower, and ordered 87% of clearly different pairs rightly. Its charge transition levels missed 12 by 0.29 eV (15%), the screened hybrid's by 0.27 (14%), and both ordered only 55% rightly. HSE06 had the measured type of doping in 24 of 26 cases, and the site, shape or spin in 10 of 14, some of them measured on thicker crystals, and two hosts' ionisation energies missed by 3% on average. Before doubtful measurements were set aside those were 25 of 29, 10 of 15 and, for three hosts, 6%. No formation energy was checked against a measurement. In r²SCAN+rVV10, and mostly in Mo and W dichalcogenides, a cell about twice as large moved formation energies and levels by 0.02 eV on average (under 1% of the mean energy or gap), though a shallow carrier's can move by 0.2. In that functional VASP repeated 49 formation energies to 0.02 eV on average (0.7% of their mean size), and 99 levels to under 0.01 eV (0.3% of the gap). In 59 cases from across this kind, a search with three times the starts found an HSE06 state that was over 0.1 eV lower (4% of a typical gap) at 10 of 195 charges, by up to 0.85 eV, though at none in a Mo or W dichalcogenide.", "definitions": "A defect counts as named while its guests stay near their sites and no other atom leaves its own by most of a bond. Other defects of the same atoms, such as swaps, weren't searched in full. Charge transition levels are thermodynamic, between the lowest shapes and spins found at each charge, and include the weakly screened energy of charging a sheet in vacuum. Of the band gaps, only the screened hybrid's and G₀W₀'s have that energy too, so a level just beyond another method's edge (a negative depth) can be inside a free sheet's gap. The screened hybrid's depths can be a few tenths of an eV too large, as its gap is mostly wider than G₀W₀'s and lacks spin–orbit coupling. A substrate or a dielectric would narrow the gap, and make donors and acceptors shallower. A carrier spreads over the cell if its mean weight on the outer half of the atoms is over 60% of that on all. A charge that is only such a carrier isn't counted, and a method that doesn't hold a charge has no value for its levels. A defect that is positive at mid-gap acts as a donor, and one that is negative as an acceptor, while a neutral one may still be a deep trap. There two charges are given where a level lies within 0.1 eV, and a neutral defect's spread carrier counts as given up. The screening length is 2π times the in-plane polarisability. One-electron levels are Kohn–Sham eigenvalues above that method's valence band, aligned by the far atoms with no charge correction. They're among the ten bands on either side of the last filled one, less those that spread over the cell. Without spin or spin–orbit coupling each holds two electrons. HSE06's solid reservoirs have r²SCAN+rVV10's cells, which are scaled to its own minimum unless they hold layers, chains or molecules. In a limit that is rich in one of the host's elements, the monolayer sets the other's, and no further compound is considered. A method in which the monolayer is unstable against its elements has no such limits. Heights count from the bent sheet, and nearest atoms are in Å from the defect's middle, with z along the normal. Moments are Hirshfeld's. A small v is a vacancy.", "notes": ["The functionals differ over magnetic metals, and HSE06 suits them least, so formation energies from metallic Fe are less sure, though the levels don't rest on that. In HSE06, r²SCAN+rVV10 and rev-vdW-DF2 that metal has 2.9, 2.6 and 2.1 μB, and a cohesion of 3.3, 4.9 and 5.0 eV an atom.", "Fe_ad(0) is counted, in r²SCAN+rVV10 and the runs that start from it, with a net spin of 2 μB and another shape. There: One Fe lies 0.99 Å beyond the sheet's outer plane of atoms, in line with a site of Mo along the normal, with 3 S at 2.15 Å and 1 Mo at 2.52 Å.", "Fe_ad(-1) has opposed moments in HSE06, which favours them, so it may be a broken-symmetry stand-in for the true spin state. Its largest moment is 2.7 μB there, and 1.9 in r²SCAN+rVV10.", "In HSE06 the level to the charge -2 lies well inside the conduction band, and isn't listed.", "In the screened hybrid the charge -1 is stable over less than 0.15 eV, which is within the method's error."], "host_values": {"lattice_constants_Å": {"HSE06": [3.15], "r²SCAN+rVV10": [3.172], "rev-vdW-DF2": [3.17]}, "bonds_in_HSE06_Å": {"Mo–S": [2.39]}, "band_gap_eV": {"HSE06": 2.22, "screened hybrid": 2.75, "r²SCAN+rVV10": 1.77, "rev-vdW-DF2": 1.73, "r²SCAN+rVV10 with spin–orbit coupling": 1.73, "G₀W₀ from r²SCAN, on HSE06's structure": 2.49}, "valence_band_from_the_vacuum_eV": {"HSE06": -6.38, "screened hybrid": -6.66, "r²SCAN+rVV10": -6.16, "rev-vdW-DF2": -6.16, "r²SCAN+rVV10 with spin–orbit coupling": -6.12}, "static_screening_length_in_r²SCAN+rVV10_Å": 42.2, "formation_energy_eV_per_formula_unit": {"HSE06": -2.92, "r²SCAN+rVV10": -2.78, "rev-vdW-DF2": -2.68}}, "formation_energy_when_neutral_eV": {"caution": "Some of these results are doubtful; see the notes after them.", "from bcc Fe": {"HSE06": 2.5, "r²SCAN+rVV10": 2.81, "rev-vdW-DF2": 2.74, "r²SCAN+rVV10 in the large cell": 2.8}, "notes_on_the_results": {"caution": ["At the charge 0, r²SCAN+rVV10 has another shape or spin than HSE06, and rev-vdW-DF2 starts from that."]}}, "energy_released_as_the_free_neutral_atom_joins_the_sheet_eV": {"HSE06": 0.84, "r²SCAN+rVV10": 2.08, "rev-vdW-DF2": 2.29, "r²SCAN+rVV10 in the large cell": 2.08}, "charge_with_the_Fermi_level_at_mid_gap": {"HSE06": "+1", "screened hybrid": "+1", "r²SCAN+rVV10": "+1 or 0", "rev-vdW-DF2": "0"}, "charges_stable_within_the_gap": {"HSE06": [1, 0], "screened hybrid": [1, 0, -1]}, "charge_transition_levels": [{"transition": "(+2/+1)", "from_the_vacuum_eV": {"HSE06": -6.83, "screened hybrid": -6.94, "r²SCAN+rVV10": -6.95, "rev-vdW-DF2": -7.0, "r²SCAN+rVV10 with spin–orbit coupling": -6.94, "r²SCAN+rVV10 in the large cell": -6.94}, "above_the_valence_band_eV": {"HSE06": -0.45, "screened hybrid": -0.28, "r²SCAN+rVV10": -0.79, "rev-vdW-DF2": -0.84, "r²SCAN+rVV10 with spin–orbit coupling": -0.82, "r²SCAN+rVV10 in the large cell": -0.78}, "below_the_conduction_band_eV": {"HSE06": 2.68, "screened hybrid": 3.03, "r²SCAN+rVV10": 2.55, "rev-vdW-DF2": 2.57, "r²SCAN+rVV10 with spin–orbit coupling": 2.55, "r²SCAN+rVV10 in the large cell": 2.54}}, {"transition": "(+1/0)", "caution": "Some of these results are doubtful; see the notes after them.", "from_the_vacuum_eV": {"HSE06": -4.78, "screened hybrid": -4.89, "r²SCAN+rVV10": -5.22, "rev-vdW-DF2": -5.54, "r²SCAN+rVV10 with spin–orbit coupling": -5.22, "r²SCAN+rVV10 in the large cell": -5.22}, "above_the_valence_band_eV": {"HSE06": 1.6, "screened hybrid": 1.77, "r²SCAN+rVV10": 0.94, "rev-vdW-DF2": 0.62, "r²SCAN+rVV10 with spin–orbit coupling": 0.9, "r²SCAN+rVV10 in the large cell": 0.94}, "below_the_conduction_band_eV": {"HSE06": 0.62, "screened hybrid": 0.98, "r²SCAN+rVV10": 0.83, "rev-vdW-DF2": 1.11, "r²SCAN+rVV10 with spin–orbit coupling": 0.83, "r²SCAN+rVV10 in the large cell": 0.83}, "notes_on_the_results": {"caution": ["At the charge 0, r²SCAN+rVV10 has another shape or spin than HSE06, and rev-vdW-DF2 starts from that."]}}, {"transition": "(0/-1)", "caution": "Some of these results are doubtful; see the notes after them.", "from_the_vacuum_eV": {"HSE06": -3.69, "screened hybrid": -3.92, "r²SCAN+rVV10": -4.05, "rev-vdW-DF2": -4.44, "r²SCAN+rVV10 with spin–orbit coupling": -4.05, "r²SCAN+rVV10 in the large cell": -4.06}, "above_the_valence_band_eV": {"HSE06": 2.69, "screened hybrid": 2.74, "r²SCAN+rVV10": 2.11, "rev-vdW-DF2": 1.72, "r²SCAN+rVV10 with spin–orbit coupling": 2.07, "r²SCAN+rVV10 in the large cell": 2.1}, "below_the_conduction_band_eV": {"HSE06": -0.47, "screened hybrid": 0.01, "r²SCAN+rVV10": -0.34, "rev-vdW-DF2": 0.01, "r²SCAN+rVV10 with spin–orbit coupling": -0.34, "r²SCAN+rVV10 in the large cell": -0.34}, "notes_on_the_results": {"caution": ["At the charge 0, r²SCAN+rVV10 has another shape or spin than HSE06, and rev-vdW-DF2 starts from that. At the charge -1 the carrier is lower when spread over the cell in HSE06, where a higher state that holds it is counted."]}}], "agreement_of_the_methods": "HSE06, r²SCAN+rVV10 and rev-vdW-DF2 agree on the sign of the formation energy from the elements, and span 0.31 eV, or 11% of the largest. HSE06, screened hybrid, r²SCAN+rVV10 and rev-vdW-DF2 disagree on its charge at mid-gap, though a level lies close to there. From the vacuum, the 4 functionals' (+2/+1) levels span 0.17 eV, or 8% of HSE06's gap. From the vacuum, the 4 functionals' (+1/0) levels span 0.76 eV, or 34% of HSE06's gap. From the vacuum, the 4 functionals' (0/-1) levels span 0.75 eV, or 34% of HSE06's gap.", "states": [{"charge": 2, "method": "HSE06", "net_spin_μB": 4, "structure": "One Fe lies 1.38 Å beyond the sheet's outer plane of atoms, in line with a site of Mo along the normal, with 3 S at 2.31 and 2.33 (×2) Å and 1 Mo at 2.92 Å.", "largest_moments_μB": ["Fe 3.60", "Mo 0.07", "S 0.06", "S 0.06", "S 0.05"], "Bader_charges_e": ["Fe +1.16"], "one_electron_levels_in_the_gap_eV": {"HSE06": ["1.38: up, empty, 45% on Fe, 28% on Mo, 27% on S", "1.19: down, empty, 67% on Fe, 17% on S, 16% on Mo", "1.36: down, empty, 61% on Fe, 20% on S, 19% on Mo", "1.44: down, empty, 59% on Fe, 23% on Mo, 19% on S", "1.83: down, empty, 39% on Fe, 33% on Mo, 27% on S", "2.15: down, empty, 45% on Fe, 32% on Mo, 23% on S"], "r²SCAN+rVV10 with spin–orbit coupling": ["0.27: empty", "0.52: empty", "0.63: empty", "1.06: empty", "1.14: empty", "1.60: empty"]}, "charge_correction_eV": 3.44, "nearest_atoms": ["Fe 0.00 0.00 2.98", "S 0.00 1.86 1.60", "S 1.62 -0.95 1.61", "S -1.62 -0.95 1.61", "Mo 0.00 -0.02 0.05"]}, {"charge": 1, "method": "HSE06", "net_spin_μB": 3, "structure": "One Fe lies 1.39 Å beyond the sheet's outer plane of atoms, in line with a site of Mo along the normal, with 3 S at 2.31 Å and 1 Mo at 2.96 Å.", "largest_moments_μB": ["Fe 2.86"], "Bader_charges_e": ["Fe +0.79"], "one_electron_levels_in_the_gap_eV": {"HSE06": ["2.11: up, empty, 58% on Mo, 26% on S, 15% on Fe", "0.19 (×2): down, filled, 70% on Fe, 17% on Mo, 13% on S", "2.13: down, empty, 76% on Mo, 21% on S"], "r²SCAN+rVV10 with spin–orbit coupling": ["0.43 (×2): filled", "1.55 (×2): empty", "1.67: empty", "1.71: empty"]}, "charge_correction_eV": 0.89, "nearest_atoms": ["Fe 0.00 0.00 2.95", "S 0.00 1.84 1.56", "S 1.60 -0.92 1.56", "S -1.60 -0.93 1.56", "Mo 0.00 0.00 -0.01"], "next_states_found": [{"higher_by_eV": {"HSE06": 0.42}, "net_spin_μB": 3, "structure": "One Fe lies 1.11 Å beyond the sheet's outer plane of atoms, in a hollow, with 3 S at 2.22 Å and 3 Mo at 3.20 Å."}, {"higher_by_eV": {"HSE06": 0.43}, "net_spin_μB": 5, "structure": "One Fe lies 1.66 Å beyond the sheet's outer plane of atoms, in line with a site of Mo along the normal, with 3 S at 2.48 (×2) and 2.49 Å and 1 Mo at 3.19 Å."}]}, {"charge": 0, "method": "HSE06", "net_spin_μB": 4, "structure": "One Fe lies 1.43 Å beyond the sheet's outer plane of atoms, in line with a site of Mo along the normal, with 3 S at 2.32 Å and 1 Mo at 3.00 Å.", "largest_moments_μB": ["Fe 3.07", "Mo 0.35"], "Bader_charges_e": ["Fe +0.65"], "one_electron_levels_in_the_gap_eV": {"HSE06": ["1.80: up, filled, 54% on Mo, 28% on S, 18% on Fe", "0.62 (×2): down, filled, 77% on Fe, 11% on Mo, 11% on S"], "r²SCAN+rVV10 with spin–orbit coupling": ["0.04: filled", "0.56: filled", "0.83: filled", "0.89: filled"]}, "nearest_atoms": ["Fe 0.00 0.00 2.99", "S 0.00 1.84 1.57", "S -1.59 -0.92 1.57", "S 1.59 -0.92 1.57", "Mo 0.00 0.00 -0.01"], "next_states_found": [{"higher_by_eV": {"HSE06": 0.05}, "net_spin_μB": 2, "structure": "One Fe lies 1.33 Å beyond the sheet's outer plane of atoms, in line with a site of Mo along the normal, with 3 S at 2.29 Å and 1 Mo at 2.88 Å. Its moments are opposed (a broken-symmetry state), so this isn't a true gap between multiplets."}, {"higher_by_eV": {"HSE06": 0.36}, "net_spin_μB": 2, "structure": "One Fe lies 0.84 Å beyond the sheet's outer plane of atoms, in a hollow, with 3 S at 2.12 Å and 3 Mo at 2.98 Å."}]}, {"charge": -1, "method": "HSE06", "net_spin_μB": 1, "structure": "One Fe lies 1.09 Å beyond the sheet's outer plane of atoms, in line with a site of Mo along the normal, with 3 S at 2.19 (×2) and 2.22 Å and 1 Mo at 2.65 Å.", "largest_moments_μB": ["Fe 2.69", "Mo -0.86", "Mo -0.20", "Mo -0.18", "Mo 0.07", "Mo -0.07", "Mo -0.07"], "Bader_charges_e": ["Fe +0.70"], "one_electron_levels_in_the_gap_eV": {"HSE06": ["0.18: up, filled, 69% on Mo, 28% on S", "0.25: up, filled, 57% on Mo, 33% on S, 9% on Fe", "0.61: down, filled, 68% on Fe, 18% on S, 13% on Mo", "0.98: down, filled, 54% on Fe, 23% on Mo, 23% on S", "1.70 (×2): down, filled, 57% on Mo, 32% on S, 10% on Fe"], "r²SCAN+rVV10 with spin–orbit coupling": ["0.12: filled", "0.34 (×2): filled", "0.38: filled", "0.93: filled", "1.12: filled", "1.31: filled", "1.49: filled"]}, "charge_correction_eV": 0.7, "nearest_atoms": ["Fe 0.00 0.00 2.70", "S 0.01 1.95 1.70", "S -1.69 -0.99 1.70", "S 1.71 -0.99 1.69", "Mo -0.06 0.04 0.05"]}], "lowest_neutral_shapes_of_the_search": [{"method": "r²SCAN+rVV10, roughly, in the small cell", "above_the_lowest_eV": 0.0, "net_spin_μB": 2, "structure": "One Fe lies 0.98 Å beyond the sheet's outer plane of atoms, in line with a site of Mo along the normal, with 3 S at 2.14 Å and 1 Mo at 2.53 Å."}, {"method": "r²SCAN+rVV10, roughly, in the small cell", "above_the_lowest_eV": 0.09, "net_spin_μB": 2, "structure": "One Fe lies 0.78 Å beyond the sheet's outer plane of atoms, in a hollow, with 3 S at 2.09 Å and 3 Mo at 2.95 Å."}, {"method": "r²SCAN+rVV10, roughly, in the small cell", "above_the_lowest_eV": 0.24, "net_spin_μB": 4, "structure": "One Fe lies 1.38 Å beyond the sheet's outer plane of atoms, in line with a site of Mo along the normal, with 3 S at 2.28 Å and 1 Mo at 2.95 Å."}, {"method": "r²SCAN+rVV10, roughly, in the small cell", "above_the_lowest_eV": 0.49, "net_spin_μB": 4, "structure": "One Fe lies 1.11 Å beyond the sheet's outer plane of atoms, in a hollow, with 3 S at 2.20 Å and 3 Mo at 3.20 Å."}], "run_times": ["r²SCAN+rVV10 single point in our DFT code (48 atoms): 16 s on 4 vCPUs (AMD EPYC).", "r²SCAN+rVV10 rough relaxations of the search, up to eight in turn, in our DFT code, 19 runs (49 atoms): 104 to 5,067 s each on 4 vCPUs (AMD EPYC, Intel Xeon).", "relaxations with a learned potential, and not DFT (49 atoms): 11 s on one shared H100.", "relaxations with the learned potential PET-MAD, and not DFT (49 atoms): 150 s on 16 vCPUs (AMD EPYC).", "r²SCAN+rVV10 single point in our DFT code, 6 runs (108 to 109 atoms): 28 to 106 s each on 16 vCPUs (AMD EPYC).", "r²SCAN+rVV10 relaxation in our DFT code, 19 runs (109 atoms): 61 to 379 s each on 16 vCPUs (AMD EPYC, Intel Xeon).", "HSE06 single point in our DFT code (108 atoms): 13 s on one H200.", "HSE06 relaxation in our DFT code, 10 runs (109 atoms): 18 to 41 s each on one H200.", "HSE06 relaxation in our DFT code, 4 runs (109 atoms): 14 to 31 s each on one H100.", "HSE06 search for a lower electronic state in our DFT code (109 atoms): 99 s on one H100.", "r²SCAN+rVV10 search for a lower electronic state in our DFT code, 5 runs (109 atoms): 164 to 569 s each on 16 vCPUs (AMD EPYC, Intel Xeon).", "screened hybrid single point in our DFT code (108 atoms): 24 s on one H200.", "screened hybrid single point with a search for a lower electronic state in our DFT code, 3 runs (109 atoms): 106 to 218 s each on one H200.", "rev-vdW-DF2 single point in our DFT code (108 atoms): 21 s on 16 vCPUs (AMD EPYC).", "rev-vdW-DF2 relaxation with a search for a lower electronic state in our DFT code, 4 runs (109 atoms): 93 to 206 s each on 16 vCPUs (AMD EPYC).", "r²SCAN+rVV10 spin–orbit single point in our DFT code (108 atoms): 11 s on one H200.", "r²SCAN+rVV10 spin–orbit single point with a search for a lower electronic state in our DFT code, 4 runs (109 atoms): 29 to 85 s each on one H200.", "r²SCAN+rVV10 single point in our DFT code (243 atoms): 13 s on one H100.", "r²SCAN+rVV10 relaxation in our DFT code, 3 runs (244 atoms): 25 to 47 s each on one H200.", "HSE06 search for a lower electronic state in our DFT code, 3 runs (109 atoms): 39 to 97 s each on one H200.", "screened hybrid single point with a search for a lower electronic state in our DFT code (109 atoms): 120 s on one H100.", "r²SCAN+rVV10 relaxation in our DFT code (244 atoms): 25 s on one H100."]}